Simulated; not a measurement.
{"formula": "NaMn3(HPO4)2(PO4)", "space_group": "C2/c", "property": "Bader charges", "method": {"name": "r²SCAN+U (U = 1.7 eV on Mn), with Bader's analysis of the density", "program": "our DFT code", "known_error": "In our tests on over 100 crystals, our DFT code's and VASP's mean charges of an element differed by 0.01 e in the median, and by about 0.3 e at most, in perchlorates, where our DFT code's match a calculation with all the electrons."}, "notes": ["Sites are numbered by element in the order of the structure's list, and are given only where an element's atoms differ by 0.05 e or more.", "A Bader charge is not an oxidation state: in a salt it's usually smaller, and in an alloy it also counts how the atoms share the space.", "Our own script averages the atoms' charges, and gives any maximum of the density on a bond between two like atoms of a non-metal or metalloid to those atoms.", "The remaining notes are on the crystal's structure and ground state.", "In our tests on oxides of divalent Mn or Ni, the gap in r²SCAN with a U was mostly too narrow, by up to 1.8 eV.", "r²SCAN+U can choose the wrong magnetic order, or give one to a crystal that really has none."], "caution": "The crystal's structure or ground state is in some doubt; see the notes after the results.", "structure": {"cell": {"a": 12.191, "b": 12.395, "c": 6.662, "beta": 114.63}, "sites": [["Na", "4e", 0, 0.0498, 0.25], ["Mn", "4e", 0, 0.7189, 0.25], ["Mn", "8f", 0.2145, 0.1618, 0.6337], ["H", "8f", 0.1242, 0.4921, 0.812], ["P", "4e", 0, 0.3192, 0.25], ["P", "8f", 0.2121, 0.1093, 0.1099], ["O", "8f", 0.0374, 0.2466, 0.4581], ["O", "8f", 0.1048, 0.3924, 0.2621], ["O", "8f", 0.1492, 0.0012, 0.0918], ["O", "8f", 0.1502, 0.4119, 0.8475], ["O", "8f", 0.1539, 0.1726, 0.8933], ["O", "8f", 0.212, 0.1751, 0.3026]], "relaxed_in": "r²SCAN+U (U = 1.7 eV on Mn)", "starting_structure": "a calculated one from the Materials Project"}, "values": {"mean_charges_e": {"Na": 0.9, "Mn": 1.61, "H": 0.67, "P": 3.87, "O": -1.56}, "charges_of_unlike_sites_e": {"O1": -1.57, "O2": -1.54, "O3": -1.59, "O4": -1.5, "O5": -1.57, "O6": -1.58}, "mean_basin_volumes_Å3": {"Na": 8.6, "Mn": 10.2, "H": 1.3, "P": 2.8, "O": 14.9}}, "ground_state": {"method": "r²SCAN+U", "program": "our DFT code", "energy_above_hull_meV_per_atom": 0, "magnetic_order": "antiferromagnetic", "kind_of_order_is_decided_in_this_method": false}, "notes_on_the_results": {"notes": ["The remaining notes are on the crystal's structure and ground state.", "The magnetic order is undecided, since the lowest states are too close to rank with confidence.", "The gap depends on the order: in r²SCAN+U and on the same k-points, another state, with a net moment of 5.0 μB per formula unit, has a gap that is 0.06 eV wider."]}, "run_times": {"this_property": ["Our DFT code, r²SCAN+U single point with Bader charges (42 atoms, 90 k-points, spin-polarised): 1.8 min on 16 vCPUs (AMD EPYC)."]}}